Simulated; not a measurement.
{"formula": "Y2CuSi3", "space_group": "P6/mmm", "property": "Bader charges", "method": {"name": "r²SCAN, with Bader's analysis of the density", "program": "our DFT code", "known_error": "In our tests on over 100 crystals, our DFT code's and VASP's mean charges of an element differed by 0.01 e in the median, and by about 0.3 e at most, in perchlorates, where our DFT code's match a calculation with all the electrons."}, "notes": ["A Bader charge is not an oxidation state: in a salt it's usually smaller, and in an alloy it also counts how the atoms share the space.", "Our own script averages the atoms' charges, and gives any maximum of the density on a bond between two like atoms of a non-metal or metalloid to those atoms.", "Electrons between the atoms, as in an electride, count as an atom's unless the density has a maximum there."], "values": {"mean_charges_e": {"Y": 1.65, "Cu": -0.87, "Si": -0.81}, "mean_basin_volumes_Å3": {"Y": 15.7, "Cu": 18.0, "Si": 20.9}}, "structure": {"cell": {"a": 7.947, "c": 4.102}, "sites": [["Y", "1a", 0, 0, 0], ["Y", "3f", 0.5, 0, 0], ["Cu", "2d", "1/3", "2/3", 0.5], ["Si", "6m", 0.1695, 0.339, 0.5]], "relaxed_in": "r²SCAN", "starting_structure": "a calculated one, made by putting other elements into a structure from the Materials Project or the Crystallography Open Database and relaxing it with the learned potential PET-OMat"}, "ground_state": {"method": "r²SCAN", "program": "our DFT code", "energy_above_hull_meV_per_atom": 12, "magnetic_order": "none"}, "notes_on_the_results": {"notes": ["The remaining notes are on the crystal's structure and ground state.", "The crystal lies 12 meV per atom above another structure of this formula, one from OQMD in space group Fmmm."]}, "run_times": {"this_property": ["Our DFT code, r²SCAN single point with Bader charges (12 atoms, 588 k-points): 25 s on 4 vCPUs (AMD EPYC)."]}}